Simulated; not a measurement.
{"formula": "ZrPdGa5", "space_group": "P4/mmm", "property": "optical response and colour of a metal", "method": {"name": "r²SCAN", "program": "dft", "known_error": "In our tests on 21 metals, its reflectance near 633 nm missed the measured one by 4 percentage points in the median, but by 19 to 28 in copper, TiN and AuAl₂, and in an earlier test by 38 in VN."}, "notes": ["The spectrum is that of independent particles, without local fields or spin–orbit coupling. The free electrons' damping isn't calculated, but taken as 0.1 eV. The transitions between bands are smeared by 0.1 eV, and their lifetimes, which would smooth peaks and dips, are left out.", "A reflectance is a flat surface's at normal incidence, and the colour is that of its mirror reflection in daylight. They and ε are means over polarisations. The film is free-standing and has that mean ε, and the sunlight is AM1.5G. The sphere is far smaller than the wavelength, and a value for a range is a mean over photon energy.", "The lowest plasmon is taken as the first energy at which ε₁ rises through zero with an ε₂ under 2, or under 5 if that zero is sharp. The strongest peak of energy loss can lie far higher. Over 8 eV ε₁ often grazes zero, so the plasmon can be many eV wide, and another zero could have counted. Its energy hasn't been tested against measurement."], "structure": {"cell": {"a": 4.286, "c": 6.585}, "sites": [["Zr", "1a", 0, 0, 0], ["Pd", "1b", 0, 0, 0.5], ["Ga", "1c", 0.5, 0.5, 0], ["Ga", "4i", 0, 0.5, 0.289]], "relaxed_in": "r²SCAN", "starting_structure": "a calculated one from the Alexandria database"}, "values": {"unscreened_plasma_energy_of_free_electrons_eV": 5.64, "least_unscreened_plasma_energy_over_polarisations_eV": 4.05, "polarisation_of_plasmon_and_onset": "across c", "lowest_plasmon_eV": 14.71, "interband_onset_eV": null, "reflectance_percent": {"450 nm": 57, "550 nm": 58, "633 nm": 60, "650 nm": 60}, "permittivity_at_633_nm": {"ε1": -0.81, "ε2": 25}, "interband_ε2": {"0.5 eV": 69, "0.75 eV": 43, "1 eV": 29, "1.25 eV": 22, "1.5 eV": 21, "2 eV": 24, "3 eV": 18, "5 eV": 8.9}, "plasmonic_quality_−ε1/ε2_at_633_nm": 0.03, "colour_CIELAB": {"L*": 81, "a*": 2, "b*": 2, "C*": 3}, "sunlight_absorbed_by_an_opaque_piece_percent": 35, "daylight_through_a_10_nm_film_percent": 20, "width_of_hyperbolic_range_eV": 0.0, "absorption_of_a_small_sphere_in_water_um2_per_um3": {"400 to 700 nm": 13, "700 to 1350 nm": 4.3}, "mean_interband_ε2_from_800_to_2500_nm": 33}, "ground_state": {"method": "r²SCAN", "program": "dft", "energy_above_hull_meV_per_atom": 47, "magnetic_order": "none"}, "notes_on_the_results": {"notes": ["The free electrons' plasma energy is 5.64 eV (6.3 across c and 4.1 along c). The plasmon is given for light polarised across c, where the crystal conducts best. With the transitions between bands, the lowest plasmon lies at 14.71 eV, where that polarisation's ε₁ rises through zero and ε₂, with the free electrons' part, is 0.48.", "For light polarised across c, the ε₂ of the transitions between bands is already over 1 at 0.3 eV, the lowest energy that is looked at, so no onset is given. A clear window, in which it stays under 1 just above the plasmon, is looked for only where the plasmon lies under 5 eV.", "At 633 nm, by axis, ε is −6.2 + 20i across c and 9.9 + 34i along c.", "The absorption of a small sphere of it in water has no strong, clear peak between 0.5 and 5 eV, but rises to 59 μm² per μm³ by 5 eV. The sphere's plasmon needs ε₁ near −3.5 and a small ε₂.", "From 0.72 eV to 2.55 eV, ε₁ is negative for one polarisation and positive for another. But to count as hyperbolic it has to be larger in size than ε₂ in both, and no such range is 0.05 eV wide. Within that stretch it comes nearest at 1.48 eV, where ε is −15 + 19i across c and 17 + 27i along c."]}, "run_times": {"this_property": ["r²SCAN single point with independent-particle optics (7 atoms, 490 k-points, 245-point k-mesh for the optics, 96 bands, k·p interpolation between the k-points): 56 s on 4 vCPUs (AMD EPYC)."]}}